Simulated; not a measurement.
{"formula": "CaNiSn", "space_group": "C2/m", "property": "relaxed structure and formation energy", "method": {"name": "r²SCAN", "program": "dft", "known_error": "On alloys and other crystals with few anions or none in our tests, it missed measured formation enthalpies by 0.05 eV per atom and volumes by 1.5% on average. Its competing phases and elements may have used any of our builds. Put on one zero, their energies agreed within 0.13 meV per atom in nine of ten, but about one magnetic run in fifty ended in another state."}, "notes": ["A learned potential took the relaxation's first steps, and DFT finished it. No distortion of lower symmetry was looked for, except any that an order of spins or orbitals brings, so the crystal may be unstable against one.", "The values with spin–orbit coupling rest on a further run, with no atom moved. All the others leave it out.", "The hull is built from a list of measured and predicted phases of these elements, in the same method. Most of those were relaxed by a learned potential and then loosely by DFT, which in a few left the potential's cell as it was.", "In our tests the cohesive energies of 22 transition metals missed by 0.4 eV per atom on average, and a compound carries its elements' errors in proportion.", "The states at the Fermi level are averaged over about 0.1 eV.", "The formation energy is relative to fcc Ca, ferromagnetic fcc Ni and grey Sn.", "r²SCAN puts grey tin, the reference for Sn, about 0.1 eV per atom too far below white tin, the metal (against the real difference in Mehl et al., arXiv:2010.07168). So a metal's formation energy can be about 0.1 eV too high for each Sn atom, as our fit to measured intermetallics also finds, with a wide scatter. That changes its energy above the hull only where elemental Sn is a competing phase."], "values": {"formation_energy_eV_per_atom": -0.488, "energy_above_hull_meV_per_atom": 14, "cohesive_energy_eV_per_atom": 3.82, "band_gap_eV": 0.0, "states_at_fermi_level_per_eV_per_atom": 0.55, "unenhanced_sommerfeld_coefficient_mJ_per_K2_per_mol_of_atoms": 1.3, "density_g_per_cm3": 5.43, "volume_Å3_per_atom": 22.17, "magnetic_order": "none", "formation_energy_with_spin_orbit_eV_per_atom": -0.488, "band_gap_with_spin_orbit_eV": 0.0, "states_at_fermi_level_with_spin_orbit_per_eV_per_atom": 0.55, "dimensions_of_bonding": 3, "is_polar": false, "nearest_neighbours_Å": {"Ni–Sn": 2.5, "Ca–Ni": 2.73}, "neighbours": {"Ca": "4 Ni (1 at 2.73, 1 at 2.93 and 2 at 3.31 Å, the nearest two 139° apart) and 7 Sn at 3.34 to 3.51 Å", "Ni": "3 Sn (2 at 2.50 and 1 at 2.54 Å), 2 Ni at 2.64 Å and 4 Ca (1 at 2.73, 1 at 2.93 and 2 at 3.31 Å)", "Sn": "3 Ni (2 at 2.50 and 1 at 2.54 Å), 7 Ca at 3.34 to 3.51 Å and 1 Sn at 3.40 Å"}, "shortest_distances_of_other_pairs_Å": {"Ca–Ca": 3.7}, "lowest_mixture_of_other_formulas": [{"formula": "Ca2NiSn2", "space_group": "C2/m", "share_of_atoms": 0.833, "formation_energy_eV_per_atom": -0.602, "structure_is_from": "OQMD"}, {"formula": "Ni", "share_of_atoms": 0.167}], "energy_above_that_mixture_meV_per_atom": 14}, "structure": {"cell": {"a": 11.779, "b": 4.357, "c": 5.293, "beta": 101.58}, "sites": [["Ca", "4i", 0.1193, 0, 0.3195], ["Ni", "4i", 0.2055, 0, 0.8786], ["Sn", "4i", 0.4, 0, 0.1907]], "relaxed_in": "r²SCAN", "before_relaxation": {"source": "a calculated one from the Alexandria database", "space_group": "C2/m", "cell": {"a": 11.761, "b": 4.401, "c": 5.336, "beta": 101.35}, "sites": [["Ca", "4i", 0.1207, 0, 0.3192], ["Ni", "4i", 0.2062, 0, 0.8754], ["Sn", "4i", 0.4023, 0, 0.1933]]}}, "notes_on_the_results": {"notes": ["Another structure of this formula, one built by analogy with a form of CaPdSn, in space group Pnma, lies 10 meV per atom below the crystal. That structure has a formation energy of −0.498 eV per atom and 20.8 Å³ per atom, and is listed with 12 atoms in its primitive cell. On its own mesh of k-points, that structure's gap is zero in r²SCAN.", "No lower state came from starting with parallel or opposed spins."]}, "run_times": {"relaxation_and_ground_state": ["The learned potential PET-OMat, first guess at the structure, which DFT may not use (6 atoms): 9 s on 4 vCPUs (AMD EPYC).", "r²SCAN single point, 8 runs (6 atoms): from 11 s (240 k-points, light settings) to 31 s (240 k-points, spin-polarised, light settings) on 4 vCPUs (Intel Xeon), summing to 2.6 min.", "r²SCAN single point, 4 runs (12 atoms, 120 k-points, spin-polarised, light settings): 7 to 17 s each on 16 vCPUs, summing to 44 s.", "r²SCAN relaxation, 2 runs (6 atoms): 14 s (360 k-points, 6 steps) and 21 s (720 k-points, 5 steps) on 16 vCPUs (Intel Xeon).", "r²SCAN single point with band energies (6 atoms, 360 k-points, bands at 488 k-points): 11 s on 16 vCPUs (Intel Xeon).", "r²SCAN single point with density of states (6 atoms, 162 k-points, 1,296-point k-mesh for the density of states): 7 s on 16 vCPUs (Intel Xeon).", "r²SCAN+SOC single point with density of states (6 atoms, 162 k-points, 1,296-point k-mesh for the density of states): 33 s on 16 vCPUs (Intel Xeon).", "Together these used 46 vCPU-minutes."]}}